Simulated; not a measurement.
{"formula": "YCl", "space_group": "R-3m", "property": "relaxed structure and formation energy", "method": {"name": "r²SCAN+rVV10", "program": "dft", "known_error": "On layered crystals in our tests, it missed measured formation enthalpies by 0.08 eV per atom and volumes by 1.9% on average. Its competing phases and elements may have used any of our builds. Put on one zero, their energies agreed within 0.13 meV per atom in nine of ten, but about one magnetic run in fifty ended in another state."}, "notes": ["A learned potential took the relaxation's first steps, and DFT finished it. No distortion of lower symmetry was looked for, except any that an order of spins or orbitals brings, so the crystal may be unstable against one.", "In our tests the cohesive energies of 22 transition metals missed by 0.4 eV per atom on average, and a compound carries its elements' errors in proportion.", "Our list of phases has no other structure of this formula, so none was compared.", "The relaxed crystal is itself among the listed phases, one from the Materials Project.", "r²SCAN+rVV10 can choose the wrong magnetic order, or give one to a crystal that really has none."], "structure": {"cell": {"a": 3.7, "c": 27.837}, "sites": [["Y", "6c", 0, 0, 0.2168], ["Cl", "6c", 0, 0, 0.3873]], "relaxed_in": "r²SCAN+rVV10", "before_relaxation": {"source": "a calculated one from the Materials Project", "space_group": "R-3m", "cell": {"a": 3.748, "c": 28.137}, "sites": [["Y", "6c", 0, 0, 0.2162], ["Cl", "6c", 0, 0, 0.3895]]}}, "values": {"formation_energy_eV_per_atom": -1.826, "energy_above_hull_meV_per_atom": 40, "cohesive_energy_eV_per_atom": 4.65, "band_gap_eV": 0.62, "gap_is_direct": false, "least_direct_gap_eV": 0.97, "density_g_per_cm3": 3.76, "volume_Å3_per_atom": 27.5, "magnetic_order": "antiferromagnetic", "kind_of_order_is_decided_in_this_method": true, "net_moment_μB_per_formula_unit": 0.0, "dimensions_of_bonding": 2, "is_polar": false, "nearest_neighbours_Å": {"Y–Cl": 2.75}, "neighbours": {"Y": "3 Cl at 2.75 Å and 9 Y (3 at 3.52 and 6 at 3.70 Å)", "Cl": "3 Y at 2.75 Å"}, "lowest_mixture_of_other_formulas": [{"formula": "Y2Cl3", "space_group": "C2/m", "share_of_atoms": 0.833, "formation_energy_eV_per_atom": -2.239, "structure_is_from": "the Materials Project"}, {"formula": "Y", "share_of_atoms": 0.167}], "energy_above_that_mixture_meV_per_atom": 40}, "notes_on_the_results": {"notes": ["The hull is built from a list of measured and predicted phases of these elements, in the same method. Most of those were relaxed by a learned potential and then loosely by DFT, which in a few left the potential's cell as it was. Unlike the crystal, the competing phases and elements weren't searched for opposed orders of spins that no one atom holds, which could lower some of them.", "The strongest bonds, judged by their lengths, form layers, and the shortest contact between those is Cl–Cl at 3.69 Å.", "The formation energy is relative to hcp Y (ferromagnetic in r²SCAN+rVV10, unlike the real metal; the moments lower that metal by about 40 meV per Y atom) and Cl₂ molecules.", "Each spin is spread over several atoms or lies between them. The spin density's absolute value adds up to 0.71 μB per formula unit, and the moments within atomic spheres, without their signs, to 0.16. The state that counts as parallel spins has a net moment of 0.86 μB per formula unit.", "The band gap is indirect, from Γ to the zone-boundary point k = (0.5, 0, 0.5). The least direct gap lies at a point near k = (0.26, 0, 1.2). Here k is in the reciprocal axes of the conventional cell."]}, "run_times": {"relaxation_and_ground_state": ["r²SCAN+rVV10 single point, 29 runs: from 7 s (4 atoms, 100 k-points, spin-polarised) to 17 min (8 atoms, 98 k-points, spin-polarised, light settings) on 4 vCPUs, summing to 39 min.", "r²SCAN+rVV10 single point, 5 runs (spin-polarised, light settings): from 6 s (8 atoms, 196 k-points) to 12 s (16 atoms, 128 k-points) on 16 vCPUs (AMD EPYC), summing to 43 s.", "r²SCAN+rVV10 relaxation, 7 runs (spin-polarised): from 9 s (4 atoms, 432 k-points, 7 steps) to 84 s (16 atoms, 784 k-points, 2 steps) on 16 vCPUs (AMD EPYC), summing to 3.5 min.", "r²SCAN+rVV10 relaxation, 2 runs (4 atoms, spin-polarised): 61 s (432 k-points, 6 steps) and 1.9 min (2,700 k-points, 2 steps) on 4 vCPUs (Intel Xeon).", "r²SCAN+rVV10 single point with band energies, 3 runs (4 atoms, 2,700 k-points, spin-polarised): from 49 s (bands at 33 k-points) to 90 s (bands at 127 k-points) on 4 vCPUs (Intel Xeon), summing to 3.6 min.", "Together these used 4.1 vCPU-hours."]}}